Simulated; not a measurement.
{"formula": "Ca2GeSiN4", "space_group": "I-4", "property": "infrared spectrum", "method": {"name": "r²SCAN, from the harmonic vibrations at Γ and the Born charges", "program": "dft", "known_error": "In our tests of r²SCAN on 200 measured infrared and Raman lines of 41 crystals, half of the frequencies were within 1.6% and nine in ten within 7%, soft ones worst, but no intensity was compared with a measurement."}, "notes": ["By symmetry, the optical modes are 3A, seen in Raman spectra alone; and 6B + 6E, seen in both Raman and infrared spectra.", "Only a few kinds of bond are examined in naming a mode's motion, so it may also stretch others.", "The lines are at their harmonic, transverse frequencies. Stability away from Γ wasn't calculated. Intensities are areas, averaged over directions and for a mole of the formula as it's written. A relative one has the largest as 100, and is null where symmetry forbids the line. Brackets give the direction of the field that is absorbed. Only the main shares of the kinetic energy are given.", "The remaining notes are on the crystal's structure and ground state.", "The gap in r²SCAN is typically 20 to 30% too narrow, by our tests."], "caution": "The crystal's structure or ground state is in some doubt; see the notes after the results.", "structure": {"cell": {"a": 5.327, "c": 7.068}, "sites": [["Ca", "2a", 0, 0, 0], ["Ca", "2c", 0, 0.5, 0.25], ["Ge", "2b", 0, 0, 0.5], ["Si", "2d", 0, 0.5, 0.75], ["N", "8g", 0.1591, 0.2599, 0.6295]], "relaxed_in": "r²SCAN", "starting_structure": "a calculated one from the Open Quantum Materials Database"}, "values": {"infrared_active_lines": 12, "strongest_line_cm-1": 636, "its_intensity_km_per_mol": 2717, "total_intensity_km_per_mol": 8734, "highest_polar_longitudinal_frequency_cm-1": 936, "lines": [{"frequency_cm-1": 147, "symmetry": "B (∥ c)", "relative_intensity": 19, "raman_active": true, "kinetic_energy": "Ca 67%, N 17%"}, {"frequency_cm-1": 196, "symmetry": "B (∥ c)", "relative_intensity": 0, "raman_active": true, "kinetic_energy": "Ca 99%"}, {"frequency_cm-1": 245, "symmetry": "E (⊥ c)", "relative_intensity": 20, "raman_active": true, "kinetic_energy": "Ca 58%, N 21%, Ge 18%"}, {"frequency_cm-1": 266, "symmetry": "E (⊥ c)", "relative_intensity": 2, "raman_active": true, "kinetic_energy": "Ca 72%, N 23%"}, {"frequency_cm-1": 289, "symmetry": "E (⊥ c)", "relative_intensity": 3, "raman_active": true, "kinetic_energy": "N 56%, Ca 32%"}, {"frequency_cm-1": 352, "symmetry": "B (∥ c)", "relative_intensity": 22, "raman_active": true, "kinetic_energy": "Ge 52%, N 42%"}, {"frequency_cm-1": 357, "symmetry": "A", "relative_intensity": null, "raman_active": true, "kinetic_energy": "N 100%"}, {"frequency_cm-1": 405, "symmetry": "E (⊥ c)", "relative_intensity": 30, "raman_active": true, "kinetic_energy": "Si 36%, N 32%, Ge 28%"}, {"frequency_cm-1": 506, "symmetry": "B (∥ c)", "relative_intensity": 11, "raman_active": true, "kinetic_energy": "Si 58%, N 40%"}, {"frequency_cm-1": 539, "symmetry": "A", "relative_intensity": null, "raman_active": true, "kinetic_energy": "N 100%"}, {"frequency_cm-1": 636, "symmetry": "E (⊥ c)", "relative_intensity": 100, "raman_active": true, "kinetic_energy": "N 62%, Si 32%"}, {"frequency_cm-1": 640, "symmetry": "B (∥ c)", "relative_intensity": 0, "raman_active": true, "kinetic_energy": "N 94%"}, {"frequency_cm-1": 784, "symmetry": "B (∥ c)", "relative_intensity": 38, "raman_active": true, "kinetic_energy": "N 83%, Si 15%", "motion": "stretches Si–N and Ge–N"}, {"frequency_cm-1": 840, "symmetry": "E (⊥ c)", "relative_intensity": 76, "raman_active": true, "kinetic_energy": "N 82%, Si 17%", "motion": "stretches Si–N"}, {"frequency_cm-1": 855, "symmetry": "A", "relative_intensity": null, "raman_active": true, "kinetic_energy": "N 100%", "motion": "stretches Ge–N and Si–N"}]}, "ground_state": {"method": "r²SCAN", "program": "dft", "energy_above_hull_meV_per_atom": 16, "magnetic_order": "none"}, "notes_on_the_results": {"notes": ["The Born charges, as means over directions and each element's atoms, are 2.37 for Ca, 3.10 for Ge, 3.11 for Si and −2.74 for N. A line's dipole needn't follow from the mean Born charges, since their principal values run from −3.43 to −2.21 for N.", "The remaining notes are on the crystal's structure and ground state.", "The crystal lies 16 meV per atom above another structure of this formula, one from our own calculations in space group Pc."]}, "run_times": {"this_property": ["r²SCAN DFPT Γ-point phonons, permittivity and Born charges with their ground state (8 atoms, 108 k-points, further k-points of its own for the field's response): 13 s on 16 vCPUs (AMD EPYC)."]}}